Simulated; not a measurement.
{"reaction": "[Cu(H₂O)₆]²⁺ + C₆H₅O₇³⁻ ⇌ [Cu(C₆H₅O₇)(H₂O)₃]⁻ + 3 H₂O", "what": "Binding of C₆H₅O₇³⁻, to give Cu(II) with 1 × citrate, at a net charge of −1", "ligand": {"name": "citrate", "as_a_neutral_molecule": "C₆H₈O₇", "SMILES_without_its_movable_protons,_and_with_its_donors_numbered": "[O-:1]C(CC([O-:4])=[O:5])(CC([O-:6])=[O:7])C([O-:2])=[O:3]"}, "about": "An equilibrium in water at 25 °C and infinite dilution, of the sort that decides what wet etches, cleans and polishes dissolve and keep in solution. A complex here has one central atom, and is given in its lowest form found, with whatever number of bound waters that has. Ions and ligands are crossed to fill series, so many of these species would really precipitate, polymerise or react further, or form too slowly to be seen, and none of that is considered.", "series": ["Binding of C₆H₅O₇³⁻, to give M(II) with 1 × citrate, at a net charge of −1", "Binding of L, with a charge of −3, to give Cu(II) with 1 × L, at a net charge of −1", "Binding of C₆H₅O₇³⁻, to give Cu(II) with n × citrate, at a net charge of +2 − 3n"], "method": {"solvent": "There are two models of the water, both inside a continuum. The fuller one gives each solute 12 explicit outer waters, beyond any that are bound to its centre. The other has no outer waters. The continuum has no hydrogen bonds, and hydrates small or highly charged ions too weakly, so without outer waters a reaction that neutralises charge is often too favourable by many powers of ten.", "structures": "The learned potential OrbMol-v2, with a cheap continuum and corrections from DFT, searched the number of bound waters, the donors, the protons' places, the shape and the conformation. The lowest forms were then relaxed in B3LYP-D4 by PySCF, in C-PCM water with SMD's radii, with def2-SVP on H to F, def2-TZVP on heavier atoms (less the main groups' f functions), and diffuse functions on N, chalcogens and halogens. They were ranked by their free energy in ωB97M-V, the main method, less 8 kJ/mol for each bound water, which is our estimate of its gain from outer waters. The lowest was given outer waters, as were any close second and any likely form with one or two more bound waters, which may last only among outer ones. The lowest of those was then taken, by that method and the potential's vibrations, or by DFT's own where those were in doubt. It's used in every method. The model with no outer waters uses the form from which that cluster was begun, which needn't be its own lowest. Except under its clusters, a species is described below as it is with no outer waters.", "outer_waters": "The learned potential searched about 250 arrangements of the outer waters on that form, and B3LYP-D4 relaxed the whole of the likeliest cluster in which the solute keeps its protons and ligands. Its vibrations are from one-sided differences of DFT's forces, less the potential's estimate of their anharmonic error. A solute X has the chemical potential of X(H₂O)₁₂, less that of (H₂O)₁₂ at a twelfth of the liquid's concentration. One minimum so stands for the liquid's many arrangements. Bound waters may come off as it relaxes, which leaves more than 12 outer ones, and those further ones are subtracted at water's own chemical potential. The solute's conformation isn't searched again among the waters, so it may keep an inner hydrogen bond that they would really open. A free ligand, or an ion with only water's ligands, usually has the mean of two or three independent searches. Any CCSD(T) value with outer waters is ωB97M-V's, plus what CCSD(T) changes in the reaction without them, in which each proton is for this counted as H₃O⁺ less H₂O. There is none if a species has another form among the waters.", "free_energies": "All methods share the terms for nuclear motion: a rigid rotor with B3LYP-D4's unscaled harmonic vibrations, from differences of its forces, with Grimme's free-rotor entropy for modes under about 100 cm⁻¹. Small imaginary wavenumbers, which waters' nearly free turns often give, count as real. The terms include the spin's multiplicity and the symmetry number, which for a complex and its clusters is that of its donors on the nearest ideal polyhedron, halved if it's chiral and its ligand isn't. A linear complex has the whole molecule's, if that is larger. Other forms, conformers and orbital degeneracy aren't counted. Solutes are at 1 mol/L, and water is the pure liquid.", "stand_ins": "So it searched again, with a closed-shell element standing in for the centre, for the forms and outer waters of [Cu(C₆H₅O₇)(H₂O)₃]⁻. DFT relaxed both results with the real element, and the second was taken if it was clearly lower or a new form.", "energies": "Final energies are single points by PySCF, in the def2-TZVPD basis with density fitting, in SMD's continuum of water at 25 °C, with SMD18's radii for Br and I and at least 2 Å for each metal. Elements past Kr have def2's scalar-relativistic core potentials, and there is no other relativity, no spin–orbit coupling and no counterpoise correction. The second continuum is C-PCM, with 1.2 times the van der Waals radii (1.32 Å for H, and at least 2.4 Å for metals) and no surface tensions. The values in a vacuum are on the same structures. There most ions with two or more negative charges don't bind their last electrons, which only the basis holds in. Open shells are unrestricted. Several fillings of the centre's open shell were tried where its levels lie close.", "water": "With outer waters, a water molecule's chemical potential is the step from (H₂O)₁₂ to (H₂O)₁₃, by the means of about 16 searches of each. Without them, it's that of one molecule in the continuum, at 55.34 mol/L.", "properties": "Charges, spins and Wiberg's bond orders are of ωB97M-V's orbitals in SMD, in intrinsic atomic orbitals that are built on the free atoms' Hartree–Fock orbitals. The frontier levels are that calculation's too, where the lowest empty one is often a diffuse state, and the dipole is about the centre of mass.", "tests": "Of 464 species that were searched again with twice the starts, 13 came out over 14 kJ/mol lower with outer waters, which is 2.5 powers of ten in a constant, and 13 as much higher. The largest fall was 25 kJ/mol. Of 925 searches of outer waters on ions that had several, 1 ended over 25 kJ/mol above their middle one, or the lower of two. Such a stray is left out, but wouldn't be noticed in a complex with a ligand, which nearly always has only one. In 189 reactions with no outer waters, ωB97M-V/def2-QZVPPD was 2.9 kJ/mol from the main method on average (4.2% of their free energies' mean size). In 189 reactions with no outer waters, ωB97M-V by Psi4 was 0.9 kJ/mol from the main method on average (1.3% of their free energies' mean size).", "runs": "The runs below include those on rival forms, whose warnings needn't apply to the forms that are used."}, "results": [{"model": "with 12 outer waters", "equation": "[Cu(H₂O)₆]²⁺ + C₆H₅O₇³⁻ ⇌ [Cu(C₆H₅O₇)(H₂O)₃]⁻ + 3 H₂O", "known_error": "Against 553 binding constants that were measured, or follow from measured constants, ωB97M-V's values with 12 outer waters were 2.5 powers of ten off on average (50% of their mean size), with a mean error of +1.8. The other methods' average misses were: PBE0-D3(BJ) 3.3, r²SCAN-D4 2.9, CCSD(T) 2.5 (on 131). Between like-charged cases that differ only in the ion or the ligand, the 2741 changes were off by 67% of their measured mean size, and 92% of the 1754 of a power of ten or more had the right sign. Within one oxidation state, the 2708 changes were off by 67% of their measured mean size, and 92% of the 1736 of a power of ten or more had the right sign. The check of ωB97M-V, whose marks were 2 powers of ten, 50% and 85%, was missed. For the 80 with a ligand that we class, like this one, as binding by three or more donors, the mean error was +6.2, with a standard deviation of 4.0. For the 16 with this case's charges, the mean error was +4.6, with a standard deviation of 1.6. For the 59 with this ion, the mean error was +2.8, with a standard deviation of 2.0. For the 14 with this ligand, the mean error was +4.2, with a standard deviation of 1.5.", "scatter": "Independent searches of one solute's outer waters scatter by about 6 kJ/mol, which here is a standard deviation of about 1.3 in the value.", "log₁₀ K of binding": {"ωB97M-V": 13.0, "PBE0-D3(BJ)": 15.9, "r²SCAN-D4": 15.4}, "agreement": "The 3 methods agree in sign, and span 2.9, or 22% of ωB97M-V's value. They share the structures and the model of the water, whose errors aren't in that spread."}, {"model": "with no outer waters", "equation": "[Cu(H₂O)₆]²⁺ + C₆H₅O₇³⁻ ⇌ [Cu(C₆H₅O₇)(H₂O)₃]⁻ + 3 H₂O", "known_error": "Against 553 binding constants that were measured, or follow from measured constants, ωB97M-V's values with no outer waters were 9.3 powers of ten off on average (185% of their mean size), with a mean error of +9.3. The other methods' average misses were: PBE0-D3(BJ) 10.0, r²SCAN-D4 10.1, LC-ωPBE-D3(BJ) 10.4, CCSD(T) 9.1 (on 188). Between like-charged cases that differ only in the ion or the ligand, the 2741 changes were off by 121% of their measured mean size, and 93% of the 1754 of a power of ten or more had the right sign. Within one oxidation state, the 2708 changes were off by 120% of their measured mean size, and 93% of the 1736 of a power of ten or more had the right sign. The check of ωB97M-V, whose marks were 2 powers of ten, 50% and 85%, was missed. For the 80 with a ligand that we class, like this one, as binding by three or more donors, the mean error was +16.8, with a standard deviation of 9.9. For the 16 with this case's charges, the mean error was +13.9, with a standard deviation of 3.7. For the 59 with this ion, the mean error was +9.6, with a standard deviation of 5.4. For the 14 with this ligand, the mean error was +14.1, with a standard deviation of 5.5.", "log₁₀ K of binding": {"ωB97M-V": 22.1, "PBE0-D3(BJ)": 23.2, "r²SCAN-D4": 24.2, "LC-ωPBE-D3(BJ)": 24.1}, "agreement": "The 4 methods agree in sign, and span 2.1, or 10% of ωB97M-V's value. They share the structures and the model of the water, whose errors aren't in that spread.", "in_another_continuum": {"ωB97M-V in C-PCM": 31.2}}], "free_energy's_parts_kJ_per_mol": {"ωB97M-V energy in a vacuum": -2129.8, "ωB97M-V SMD solvation": 2036.8, "B3LYP-D4 nuclear motion, with spin and symmetry": -33.4, "total with no outer waters": -126.4, "ωB97M-V change to the model with outer waters": 52.2, "total with 12 outer waters": -74.2}, "species": [{"species": "[Cu(H₂O)₆]²⁺", "spin": "doublet", "spins_tried": ["doublet"], "ωB97M-V_⟨S²⟩": 0.751, "coordination_number": 6, "shape": "octahedral", "bonds_to_the_centre": [{"donor": "H₂O", "B3LYP-D4_lengths_Å": [2.022, 2.025, 2.027, 2.028, 2.302, 2.309], "ωB97M-V_bond_orders": [0.18, 0.18, 0.18, 0.18, 0.07, 0.07]}], "ωB97M-V_charges_e": {"Cu": 1.49, "H₂O, on average": 0.09}, "ωB97M-V_spin_on_the_centre": 0.81, "most_positive_proton": {"on": "O", "ωB97M-V_charge_e": 0.442, "B3LYP-D4_bond_length_Å": 0.973}, "ωB97M-V_levels_eV": {"highest filled": -11.1, "lowest empty": -1.126}, "ωB97M-V_dipole_D": 3.8, "ωB97M-V_SMD_solvation_energy_kJ_per_mol": -919.8, "B3LYP-D4_zero_point_energy_kJ_per_mol": 385.2, "B3LYP-D4_symmetric_stretch_of_the_bonds_to_the_centre_cm⁻¹": 373, "symmetry_number": 24, "searched": {"relaxations by the learned potential": 264, "constitutions ranked by DFT": 8, "forms that DFT began to relax": 6}, "other_forms": [{"form": "[Cu(H₂O)₅]²⁺", "spin": "doublet", "shape": "square pyramidal", "donors": {"H₂O": 5}, "free_energy_above_it_with_no_outer_waters_kJ_per_mol": {"ωB97M-V": 5.5, "PBE0-D3(BJ)": 2.9, "r²SCAN-D4": 5.8, "LC-ωPBE-D3(BJ)": -0.2}}, {"form": "[Cu(H₂O)₄]²⁺", "spin": "doublet", "shape": "square planar", "donors": {"H₂O": 4}, "free_energy_above_it_with_no_outer_waters_kJ_per_mol": {"ωB97M-V": 33.1, "PBE0-D3(BJ)": 29.0, "r²SCAN-D4": 35.6, "LC-ωPBE-D3(BJ)": 23.6}}], "its_clusters_with_outer_waters": [{"hydrogen_bonds_given_to_the_outer_waters": 12, "hydrogen_bonds_taken_from_them": 5, "ωB97M-V_charge_on_them_e": 0.58, "B3LYP-D4_bonds_to_the_centre_Å": {"H₂O": [2.018, 2.023, 2.03, 2.035, 2.403, 2.435]}, "ωB97M-V_chemical_potential_less_that_with_no_outer_waters_kJ_per_mol": -25.5}, {"hydrogen_bonds_given_to_the_outer_waters": 12, "hydrogen_bonds_taken_from_them": 4, "ωB97M-V_charge_on_them_e": 0.6, "B3LYP-D4_bonds_to_the_centre_Å": {"H₂O": [1.963, 1.994, 2.066, 2.082, 2.33, 2.508]}, "ωB97M-V_chemical_potential_less_that_with_no_outer_waters_kJ_per_mol": -27.8}, {"hydrogen_bonds_given_to_the_outer_waters": 12, "hydrogen_bonds_taken_from_them": 4, "ωB97M-V_charge_on_them_e": 0.62, "B3LYP-D4_bonds_to_the_centre_Å": {"H₂O": [2.004, 2.019, 2.022, 2.033, 2.425, 2.428]}, "ωB97M-V_chemical_potential_less_that_with_no_outer_waters_kJ_per_mol": -25.9}]}, {"species": "C₆H₅O₇³⁻", "spin": "singlet", "the_ligands'_movable_protons_are_on": {"alcohol O": 1}, "most_positive_proton": {"on": "O", "ωB97M-V_charge_e": 0.385, "B3LYP-D4_bond_length_Å": 0.98}, "ωB97M-V_most_negative_donor's_charge_e": -0.79, "ωB97M-V_levels_eV": {"highest filled": -9.117, "lowest empty": 1.081}, "ωB97M-V_dipole_D": 4.81, "ωB97M-V_SMD_solvation_energy_kJ_per_mol": -1658.4, "B3LYP-D4_zero_point_energy_kJ_per_mol": 300.8, "symmetry_number": 1, "searched": {"relaxations by the learned potential": 264, "constitutions ranked by DFT": 3, "forms that DFT began to relax": 4}, "its_clusters_with_outer_waters": [{"hydrogen_bonds_given_to_the_outer_waters": 0, "hydrogen_bonds_taken_from_them": 10, "ωB97M-V_charge_on_them_e": -0.82, "ωB97M-V_chemical_potential_less_that_with_no_outer_waters_kJ_per_mol": -39.9}, {"hydrogen_bonds_given_to_the_outer_waters": 0, "hydrogen_bonds_taken_from_them": 12, "ωB97M-V_charge_on_them_e": -0.9, "ωB97M-V_chemical_potential_less_that_with_no_outer_waters_kJ_per_mol": -43.4}, {"hydrogen_bonds_given_to_the_outer_waters": 0, "hydrogen_bonds_taken_from_them": 12, "ωB97M-V_charge_on_them_e": -0.86, "ωB97M-V_chemical_potential_less_that_with_no_outer_waters_kJ_per_mol": -43.7}]}, {"species": "[Cu(C₆H₅O₇)(H₂O)₃]⁻", "spin": "doublet", "spins_tried": ["doublet"], "ωB97M-V_⟨S²⟩": 0.752, "coordination_number": 6, "shape": "octahedral", "opposite_each_other": ["H₂O and alcohol OH of C₆H₅O₇", "H₂O and carboxyl O (like atom 2) of C₆H₅O₇", "H₂O and carboxyl O (like atom 4) of C₆H₅O₇"], "bonds_to_the_centre": [{"donor": "carboxyl O (like atom 4) of C₆H₅O₇", "B3LYP-D4_lengths_Å": [1.968], "ωB97M-V_bond_orders": [0.23]}, {"donor": "carboxyl O (like atom 2) of C₆H₅O₇", "B3LYP-D4_lengths_Å": [1.97], "ωB97M-V_bond_orders": [0.23]}, {"donor": "alcohol OH of C₆H₅O₇", "B3LYP-D4_lengths_Å": [2.29], "ωB97M-V_bond_orders": [0.06]}, {"donor": "H₂O", "B3LYP-D4_lengths_Å": [2.055, 2.056, 2.377], "ωB97M-V_bond_orders": [0.15, 0.15, 0.06]}], "ωB97M-V_charges_e": {"Cu": 1.42, "C₆H₅O₇": -2.64, "H₂O, on average": 0.07}, "ωB97M-V_spin_on_the_centre": 0.77, "the_ligands'_movable_protons_are_on": {"alcohol O, bound to the centre": 1}, "most_positive_proton": {"on": "O", "ωB97M-V_charge_e": 0.437, "B3LYP-D4_bond_length_Å": 0.972}, "ωB97M-V_levels_eV": {"highest filled": -9.556, "lowest empty": -0.36}, "ωB97M-V_dipole_D": 21.85, "ωB97M-V_SMD_solvation_energy_kJ_per_mol": -449.0, "B3LYP-D4_zero_point_energy_kJ_per_mol": 501.4, "symmetry_number": 0.5, "searched": {"relaxations by the learned potential": 1848, "constitutions ranked by DFT": 192, "forms that DFT began to relax": 44}, "other_forms": [{"form": "[Cu(C₆H₅O₇)(H₂O)₂]⁻", "spin": "doublet", "shape": "square pyramidal", "donors": {"alcohol OH of C₆H₅O₇": 1, "carboxyl O (like atom 4) of C₆H₅O₇": 1, "carboxyl O (like atom 2) of C₆H₅O₇": 1, "H₂O": 2}, "the_ligands'_movable_protons_are_on": {"alcohol O, bound to the centre": 1}, "free_energy_above_it_with_no_outer_waters_kJ_per_mol": {"ωB97M-V": -0.7, "PBE0-D3(BJ)": -4.8, "r²SCAN-D4": -2.4, "LC-ωPBE-D3(BJ)": -7.4}}, {"form": "[Cu(C₆H₅O₇)(H₂O)₄]⁻", "spin": "doublet", "shape": "octahedral", "donors": {"alcohol OH of C₆H₅O₇": 1, "carboxyl O (like atom 2) of C₆H₅O₇": 1, "H₂O": 4}, "the_ligands'_movable_protons_are_on": {"alcohol O, bound to the centre": 1}, "free_energy_above_it_with_no_outer_waters_kJ_per_mol": {"ωB97M-V": 21.6, "PBE0-D3(BJ)": 18.1, "r²SCAN-D4": 17.1, "LC-ωPBE-D3(BJ)": 26.1}}], "B3LYP-D4_harmonic_wavenumbers_cm⁻¹": "55i 42 52 56 57 72 75 89 94 113 148 155 163 169 177 185 201 213 226 248 293 307 315 321 355 357 360 379 404 440 489 513 517 545 579 616 625 676 679 730 747 825 849 881 895 914 944 957 1075 1086 1173 1200 1277 1303 1317 1370 1393 1397 1410 1421 1443 1580 1580 1590 1593 1595 1637 3054 3057 3118 3146 3197 3737 3741 3763 3810 3814 3840", "B3LYP-D4_atoms_Å": "Cu 0.000 0.000 0.000; O -0.946 0.110 -2.083; C -1.283 -1.265 -2.292; C -0.016 -2.009 -2.733; C 1.220 -2.006 -1.831; O 1.293 -1.255 -0.791; O 2.165 -2.746 -2.167; C -2.358 -1.353 -3.387; C -3.630 -0.555 -3.068; O -4.716 -0.940 -3.565; O -3.498 0.480 -2.336; C -1.812 -1.897 -0.967; O -1.411 -1.369 0.132; O -2.563 -2.882 -1.016; H -0.266 -3.060 -2.939; H 0.311 -1.576 -3.694; H -2.616 -2.398 -3.595; H -1.932 -0.930 -4.312; O 1.418 1.481 -0.139; O -1.259 1.377 0.863; O 0.810 -0.491 2.180; H -1.834 0.564 -2.061; H 1.070 2.351 -0.401; H 2.085 1.257 -0.809; H -1.209 2.261 0.463; H -2.185 1.101 0.755; H 0.136 -0.983 2.675; H 1.549 -1.115 2.100", "forms_compared_with_outer_waters": {"about": "Each is from its own search, and as DFT left it. Their free energies are by ωB97M-V and the learned potential's vibrations, and are unsure by about 10 kJ/mol. ", "forms": [{"form": "[Cu(C₆H₅O₇)(H₂O)₃]⁻", "spin": "doublet", "shape": "octahedral", "donors": {"alcohol OH of C₆H₅O₇": 1, "carboxyl O (like atom 4) of C₆H₅O₇": 1, "carboxyl O (like atom 2) of C₆H₅O₇": 1, "H₂O": 3}, "the_ligands'_movable_protons_are_on": {"alcohol O, bound to the centre": 1}, "free_energy_kJ_per_mol": 0}, {"form": "[Cu(C₆H₅O₇)(H₂O)₃]⁻", "spin": "doublet", "shape": "square pyramidal", "the_ligands'_movable_protons_are_on": {"alcohol O, bound to the centre": 1}, "free_energy_kJ_per_mol": 36}]}, "its_clusters_with_outer_waters": [{"hydrogen_bonds_given_to_the_outer_waters": 6, "hydrogen_bonds_taken_from_them": 10, "ωB97M-V_charge_on_them_e": -0.25, "B3LYP-D4_bonds_to_the_centre_Å": {"carboxyl O (like atom 2) of C₆H₅O₇": [1.978], "carboxyl O (like atom 4) of C₆H₅O₇": [1.999], "alcohol OH of C₆H₅O₇": [2.349], "H₂O": [2.013, 2.022, 2.399]}, "ωB97M-V_chemical_potential_less_that_with_no_outer_waters_kJ_per_mol": -43.6}], "the_first_cluster's_B3LYP-D4_atoms_Å": "Cu 0.000 0.000 0.000; O -1.115 -0.264 -2.051; C -1.463 -1.651 -2.015; C -0.229 -2.469 -2.415; C 1.082 -2.287 -1.653; O 1.236 -1.368 -0.774; O 2.015 -3.064 -1.947; C -2.608 -1.911 -3.009; C -3.848 -1.068 -2.725; O -4.989 -1.577 -2.900; O -3.667 0.128 -2.339; C -1.893 -2.037 -0.568; O -1.328 -1.413 0.391; O -2.746 -2.924 -0.383; H -0.480 -3.539 -2.380; H 0.000 -2.240 -3.468; H -2.865 -2.974 -3.032; H -2.246 -1.632 -4.012; O 1.318 1.424 -0.570; O -1.270 1.315 0.844; O 1.036 -0.104 2.162; H -1.986 0.216 -2.113; H 1.033 2.319 -0.259; H 1.306 1.434 -1.562; H -1.029 2.255 0.719; H -2.238 1.180 0.618; H 0.397 -0.675 2.647; H 1.838 -0.652 1.999; O -4.422 -1.593 1.510; H -5.354 -1.761 1.233; H -3.880 -2.189 0.953; O 3.119 -1.625 1.193; H 3.922 -1.123 0.991; H 2.575 -1.586 0.369; O -3.823 0.834 0.329; H -4.039 -0.015 0.791; H -3.857 0.603 -0.625; O 1.030 0.997 -3.229; H 0.214 0.494 -3.007; H 0.736 1.723 -3.799; O -7.017 -1.972 0.646; H -7.069 -1.368 -0.138; H -7.675 -1.633 1.272; O -1.020 -1.738 3.085; H -1.317 -1.719 2.146; H -1.714 -1.272 3.577; O 1.421 2.484 2.949; H 1.282 1.529 2.725; H 0.947 2.620 3.783; O -7.019 -0.376 -1.577; H -6.267 -0.755 -2.104; H -6.723 0.514 -1.332; O -5.362 -4.172 -3.578; H -6.286 -4.360 -3.356; H -5.231 -3.216 -3.344; O 1.732 -4.991 -3.878; H 1.834 -4.294 -3.184; H 2.627 -5.334 -4.015; O -3.570 -5.260 -1.707; H -4.218 -4.938 -2.373; H -3.245 -4.439 -1.283; O 0.308 3.566 0.735; H 0.412 4.522 0.624; H 0.722 3.326 1.606"}], "run_times": ["a search by a learned potential (OrbMol-v2, with a cheap continuum), with single points by B3LYP-D4 in C-PCM water in PySCF, 2 runs (3 to 19 atoms): 18 to 197 s each on 8 vCPUs (AMD EPYC).", "relaxation of the likeliest forms by B3LYP-D4 in C-PCM water, in PySCF, 2 runs (18 to 19 atoms): 375 to 597 s each on 8 vCPUs (AMD EPYC).", "a search by a learned potential (OrbMol-v2, with a cheap continuum), with single points and forces by B3LYP-D4 in C-PCM water in PySCF (19 atoms): 230 s on 8 vCPUs (AMD EPYC).", "relaxation of the likeliest forms by B3LYP-D4 in C-PCM water, in PySCF (3 atoms): 17 s on 4 vCPUs (AMD EPYC).", "vibrations by B3LYP-D4 in C-PCM water, in PySCF (3 atoms): 5 s on 4 vCPUs (AMD EPYC).", "def2-TZVPD single points in PySCF, in four functionals in SMD water, and in ωB97M-V also in C-PCM and a vacuum, 9 runs (3 to 19 atoms): 11 to 808 s each on 4 vCPUs (AMD EPYC).", "vibrations by B3LYP-D4 in C-PCM water, in PySCF, 5 runs (13 to 25 atoms): 98 to 1,666 s each on 16 vCPUs (AMD EPYC, Intel Xeon).", "a search of outer waters by a learned potential (OrbMol-v2, with a cheap continuum), 8 runs (54 to 67 atoms): 794 to 1,749 s each on 32 vCPUs (AMD EPYC, Intel Xeon).", "relaxation with outer waters by B3LYP-D4 in C-PCM water, in PySCF, 6 runs (54 to 55 atoms): 632 to 1,263 s each on 16 vCPUs (AMD EPYC).", "vibrations with outer waters by B3LYP-D4 in C-PCM water, in PySCF, 21 runs (54 to 64 atoms): 1,742 to 5,040 s each on 32 vCPUs (AMD EPYC, Intel Xeon).", "def2-TZVPD single points in PySCF, in three functionals in SMD water, 3 runs (55 atoms): 1,244 to 1,498 s each on 16 vCPUs (AMD EPYC).", "a search by a learned potential (OrbMol-v2, with a cheap continuum), with single points by B3LYP-D4 in C-PCM water in PySCF, 2 runs (18 to 34 atoms): 146 to 1,379 s each on 16 vCPUs (AMD EPYC, Intel Xeon).", "def2-TZVPD single points in PySCF, in three functionals in SMD water, 3 runs (54 atoms): 712 to 815 s each on 32 vCPUs (AMD EPYC).", "relaxation of the likeliest forms by B3LYP-D4 in C-PCM water, in PySCF, 7 runs (28 to 34 atoms): 541 to 2,992 s each on 16 vCPUs (AMD EPYC, Intel Xeon).", "a search by a learned potential (OrbMol-v2, with a cheap continuum), with single points and forces by B3LYP-D4 in C-PCM water in PySCF, 2 runs (31 to 34 atoms): 1,386 to 1,858 s each on 16 vCPUs (AMD EPYC).", "a search by a learned potential (OrbMol-v2, with a cheap continuum and a closed-shell stand-in for the centre), with single points by B3LYP-D4 in C-PCM water in PySCF (31 atoms): 2,099 s on 16 vCPUs (AMD EPYC).", "a search by a learned potential (OrbMol-v2, with a cheap continuum and a closed-shell stand-in for the centre), with single points and forces by B3LYP-D4 in C-PCM water in PySCF, 2 runs (31 to 34 atoms): 1,527 to 1,913 s each on 16 vCPUs (Intel Xeon).", "def2-TZVPD single points in PySCF, in four functionals in SMD water, and in ωB97M-V also in C-PCM and a vacuum, 17 runs (22 to 31 atoms): 905 to 2,683 s each on 8 vCPUs (AMD EPYC, Intel Xeon).", "def2-TZVPD single points in PySCF, in four functionals in SMD water, and in ωB97M-V also in C-PCM and a vacuum, 2 runs (34 atoms): 1,139 to 1,613 s each on 16 vCPUs (Intel Xeon).", "vibrations by B3LYP-D4 in C-PCM water, in PySCF, 3 runs (28 to 31 atoms): 1,031 to 1,824 s each on 32 vCPUs (Intel Xeon).", "relaxation with outer waters by B3LYP-D4 in C-PCM water, in PySCF, 4 runs (64 to 67 atoms): 1,243 to 3,509 s each on 32 vCPUs (AMD EPYC, Intel Xeon).", "a search of outer waters by a learned potential (OrbMol-v2, with a cheap continuum), with a closed-shell stand-in for the centre, 2 runs (64 to 67 atoms): 1,994 to 2,273 s each on 32 vCPUs (AMD EPYC).", "def2-TZVPD single points in PySCF, in three functionals in SMD water, 2 runs (64 to 67 atoms): 1,772 to 1,854 s each on 60 vCPUs (AMD EPYC, Intel Xeon)."]}